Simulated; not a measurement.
{"material": "amorphous Si₆₈N₂₄O₈ at 2.502 g/cm³", "family": "covalent amorphous films", "design": {"base": "Si", "second": "N", "second_percent": 24, "third": "O", "third_percent": 8, "fourth": null, "fourth_percent": 0, "packing": 97}, "nominal_atomic_percent": {"N": 24.0, "O": 8.0, "Si": 68.0}, "method": "Learned potentials (NEPs) cooled 6 melts of about 100 atoms (starting temperature 3100 to 3900 K) at 5.4 to 27 K/ps, at the design's density. Of several coolings of each, the amorphous one of lowest energy was annealed by the learned potential PET-MAD. The amorphous ones were 6 from NEP89. r²SCAN+rVV10 then relaxed each glass's atoms at 0 K. Springs hindered gas molecules from forming while it was hot, and where there is Si they also hinder any O from bonding to C or H. The density is an input. So fast a quench leaves far more dangling bonds than a real film has, and the composition may really crystallise or unmix. VASP then calculated the cells in r²SCAN+rVV10 at one k-point, without spin. A cell counts as relaxed if no force is over 0.15 eV/Å. A learned potential proposes how the ions follow a strain or a field, and directions in which it slides are pinned. That can leave one cell's modulus a fifth too high. The moduli are Voigt's averages, an upper bound. Neighbours are counted within 0.4 Å of the sum of their covalent radii but not across four-membered rings, and their means are over the atoms other than hydrogen. The mean bond length averages each kind of bond's median, and leaves out bonds to hydrogen. The formation energy is from the elements' crystals and molecules, whose runs had their own cutoff and k-meshes, with no correction. The electrons' responses are plain r²SCAN's. The spectrum is of independent electrons on a finer mesh, with the empty bands raised by HSE06's shift. The index is at 633 nm, from ε∞ in a finite field, with that spectrum's dispersion. A defect's absorption can pull a cell's index below √ε∞.", "check_against_measurements": {"summary": "Against measurements on deposited films, at their measured densities, this method's mean error, and its root-mean-square error in a change, were: Young's modulus 15% high and 31% (9 cases, and 4 with no value); index 31% high and 76% (10 cases, and 7 with no value); dielectric constant κ 4% low and 23% (13 cases, and 1 with no value). Over amorphous materials of all sorts, they were 1% high and 2% for 50 bond lengths, and 1% high and 13% for 53 coordination numbers. The index did no better than predicting no change. No formation energy or thermal conductivity was compared.", "properties": {"Young's modulus": {"bar": "missed, with an error in a change of 31%, against a bar of 22% and 143% for predicting no change", "least_change_taken_as_resolved": "37%"}, "dielectric constant κ": {"bar": "missed, with an error in a change of 23%, against a bar of 15% and 40% for predicting no change", "least_change_taken_as_resolved": "27%"}, "mean bond length": {"bar": "missed, with an error in a change of 2.7% among films, against a bar of 2% and 22% for predicting no change", "least_change_taken_as_resolved": "4%"}, "mean coordination number": {"bar": "missed, with an error in a change of 13% (15% among films), against a bar of 10% and 69% for predicting no change", "least_change_taken_as_resolved": "17%"}}, "failed": {"refractive index": "an error in a change of 76%, against a bar of 3.5% and 18% for predicting no change"}}, "caution": "Some of these results are doubtful; see the notes after them.", "density_g_per_cm3": {"mean": 2.502, "standard_error": 0.0, "cells": 6}, "youngs_modulus_gpa": {"mean": 141.013, "standard_error": 4.627, "cells": 6}, "refractive_index": {"mean": 3.371, "standard_error": 0.125, "cells": 2}, "static_dielectric_constant": {"mean": 12.88, "standard_error": 0.409, "cells": 2}, "mean_coordination": {"mean": 3.583, "standard_error": 0.012, "cells": 6}, "mean_bond_length_angstrom": {"mean": 2.059, "standard_error": 0.004, "cells": 6}, "formation_energy_ev_per_atom": {"mean": -0.582, "standard_error": 0.008, "cells": 6}, "pressure_gpa": {"mean": -1.63, "standard_error": 0.317, "cells": 6}, "reuss_lower_bound_on_youngs_modulus_gpa": 137.149, "neighbours": {"N": {"Si": {"number": 3.028, "median_distance_angstrom": 1.756}}, "O": {"Si": {"number": 2.021, "median_distance_angstrom": 1.639}}, "Si": {"N": {"number": 1.069, "median_distance_angstrom": 1.756}, "O": {"number": 0.238, "median_distance_angstrom": 1.639}, "Si": {"number": 2.657, "median_distance_angstrom": 2.379}}}, "notes_on_the_results": {"remarks": ["Cell 3 gave no response to a field. Its ε∞ was very uneven or far too large, as a level in the gap can make it, and is left out.", "Cell 4 gave no response to a field. Its ε∞ was very uneven or far too large, as a level in the gap can make it, and is left out.", "Cell 2's response to a field is kept, but is doubtful. Its gap in r²SCAN is under 0.25 eV on the spectrum's finer mesh, and defect levels often inflate such a cell's ε∞, which here is 10.1.", "Where a cell's gap on that mesh is over 0.25 eV, ε∞ is 9.5.", "HSE06's highest filled and lowest empty levels at Γ, which may be a defect's, lie 1.16, 0.73, 0.34, 0.51 eV apart in the cells. It puts the six levels on each side of the gap 0.40 eV further apart, on average, than r²SCAN does.", "The cells' own indices are 3.498, 3.248.", "These cells' mean spectrum absorbs at the index's wavelength (α is about 100,000 cm⁻¹), so that figure is the real part."]}, "run_times": ["melt and quenches on learned NEPs in LAMMPS, and an anneal on PET-MAD-S 1.6, 6 runs (100 atoms): 3,524 to 4,497 s each on 4 vCPUs (AMD EPYC).", "r²SCAN+rVV10 relaxation in VASP, 6 runs (100 atoms): 404 to 1,437 s each on 16 vCPUs (AMD EPYC).", "r²SCAN response to a field in VASP, 4 runs (100 atoms): 1,629 to 5,036 s each on 16 vCPUs (AMD EPYC).", "r²SCAN response to a field in VASP (again, by damped steps, as the Born charges had missed their sum rule) (100 atoms): 1,912 s on 16 vCPUs (Intel Xeon).", "r²SCAN+rVV10 force constants in VASP, 4 runs (100 atoms): 609 to 1,153 s each on 16 vCPUs (AMD EPYC, Intel Xeon).", "r²SCAN+rVV10 elastic constants in VASP, 6 runs (100 atoms): 736 to 1,307 s each on 16 vCPUs (AMD EPYC, Intel Xeon).", "HSE06 levels in VASP, 4 runs (100 atoms): 98 to 134 s each on 16 vCPUs (AMD EPYC, Intel Xeon).", "r²SCAN optical spectrum in VASP, 4 runs (100 atoms): 384 to 528 s each on 16 vCPUs (AMD EPYC, Intel Xeon)."]}